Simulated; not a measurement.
{"series": "CH3CHO* + O* → CH3CO* + OH*, on the clean faces of conductors", "what_changes": "the face", "about": "These values are gathered from the members' own records, and the series may have further members that aren't given here. A pair of members is compared in the methods that have both. The methods disagree on it if two put it in opposite orders, each by more than any stated margin, and it's otherwise too close to tell if one is within that margin. Signs are counted likewise. A percentage is null where the mean size is within the margin. Agreement between methods doesn't show that they're right.", "quantities": [{"quantity": "the reaction's energy, in eV", "methods_and_checks": ["Plane-wave PAW DFT. rev-vdW-DF2 made the structures and vibrations, from starts that learned potentials proposed, and r²SCAN+rVV10, optB88-vdW and RPBE are single points on those structures. optB88-vdW is close kin to rev-vdW-DF2, so their agreement shows little, and RPBE has no dispersion, so it binds large fragments too weakly. A star marks what is adsorbed. Each fragment is alone in its cell on a clean face, where a film that grows is crowded and rough. Energies are electronic, with no zero-point energy unless they say so. Against 9 binding energies of H, O and small molecules on Ru, Rh and Ir, derived from measurements, the mean absolute error was 0.33 eV (29% of the mean size) in rev-vdW-DF2, 0.49 (43%) in r²SCAN+rVV10, 0.33 (29%) in optB88-vdW and 0.29 (25%) in RPBE. In rev-vdW-DF2, all of them were too strong. RPBE's error is mostly that of NH₃ and two alkanes, which it binds too weakly or not at all. In rev-vdW-DF2, 7 differences between them of over 0.2 eV (0.61 on average) were 25% off, and 100% had the right sign. So rev-vdW-DF2 missed our pass mark (0.2 eV and 25%, with differences under 50% off and 85% right in sign). Trends between faces are barely tested. No measured case had a halogen, a precursor or a large ligand, or was on Mo or a compound."], "members": [{"member": "Mo(110)", "rev-vdW-DF2": 0.55, "r²SCAN+rVV10": 0.57, "optB88-vdW": 0.57, "RPBE": 0.59}, {"member": "W(110)", "rev-vdW-DF2": 0.6, "r²SCAN+rVV10": 0.63, "optB88-vdW": 0.61, "RPBE": 0.63}], "agreement": {"margin": 0.05, "all methods but RPBE": {"on_each_member's_sign": {"agree": 2, "disagree": 0}, "on_each_pair's_order": {"agree": 0, "disagree": 0, "too_close_to_tell": 1}}, "all methods": {"on_each_member's_sign": {"agree": 2, "disagree": 0}, "on_each_pair's_order": {"agree": 0, "disagree": 0, "too_close_to_tell": 1}}, "r²SCAN+rVV10 against rev-vdW-DF2": {"on_each_member's_sign": {"agree": 2, "disagree": 0}, "on_each_pair's_order": {"agree": 0, "disagree": 0, "too_close_to_tell": 1}, "mean_difference": 0.025, "mean_absolute_difference_as_percent_of_the_mean_size": 4.3, "mean_absolute_difference_in_changes_between_members_as_percent_of_their_mean_size": null}, "optB88-vdW against rev-vdW-DF2": {"on_each_member's_sign": {"agree": 2, "disagree": 0}, "on_each_pair's_order": {"agree": 0, "disagree": 0, "too_close_to_tell": 1}, "mean_difference": 0.015, "mean_absolute_difference_as_percent_of_the_mean_size": 2.6, "mean_absolute_difference_in_changes_between_members_as_percent_of_their_mean_size": null}, "RPBE against rev-vdW-DF2": {"on_each_member's_sign": {"agree": 2, "disagree": 0}, "on_each_pair's_order": {"agree": 0, "disagree": 0, "too_close_to_tell": 1}, "mean_difference": 0.035, "mean_absolute_difference_as_percent_of_the_mean_size": 6.1, "mean_absolute_difference_in_changes_between_members_as_percent_of_their_mean_size": null}}}, {"quantity": "the barrier, as the rise from the reactants to the highest of them, the top and the products, in eV", "methods_and_checks": ["Plane-wave PAW DFT. rev-vdW-DF2 made the structures and vibrations, from starts that learned potentials proposed, and r²SCAN+rVV10, optB88-vdW and RPBE are single points on those structures. optB88-vdW is close kin to rev-vdW-DF2, so their agreement shows little, and RPBE has no dispersion, so it binds large fragments too weakly. A star marks what is adsorbed. Each fragment is alone in its cell on a clean face, where a film that grows is crowded and rough. Energies are electronic, with no zero-point energy unless they say so. Against 15 barriers of small molecules on Ru, Rh, Ir and NiAl, derived from measurements (three are those of functionals that match molecular beams, one of them RPBE), the mean absolute error was 0.41 eV (46% of the mean size) in rev-vdW-DF2, 0.50 (55%) in r²SCAN+rVV10, 0.35 (39%) in optB88-vdW and 0.16 (18%) in RPBE. On average rev-vdW-DF2 put the 7 from the gas 0.56 eV (77%) too low, the 5 splittings on the surface 0.29 eV (31%) too low and the 3 recombinations 0.28 eV (22%) too high. In rev-vdW-DF2, 29 differences between them of over 0.2 eV (0.87 on average) were 58% off, and 86% had the right sign. So rev-vdW-DF2 missed our pass mark (0.2 eV and 25%, with differences under 50% off and 85% right in sign). RPBE met it. Trends between faces are barely tested. No measured case had a halogen, a precursor or a large ligand, or was on Mo or a silicide."], "members": [{"member": "Mo(110)", "rev-vdW-DF2": 1.52, "r²SCAN+rVV10": 1.57, "optB88-vdW": 1.58, "RPBE": 1.58}, {"member": "W(110)", "rev-vdW-DF2": 1.54, "r²SCAN+rVV10": 1.62, "optB88-vdW": 1.6, "RPBE": 1.6}], "agreement": {"margin": 0.05, "all methods but RPBE": {"on_each_member's_sign": {"agree": 2, "disagree": 0}, "on_each_pair's_order": {"agree": 0, "disagree": 0, "too_close_to_tell": 1}}, "all methods": {"on_each_member's_sign": {"agree": 2, "disagree": 0}, "on_each_pair's_order": {"agree": 0, "disagree": 0, "too_close_to_tell": 1}}, "r²SCAN+rVV10 against rev-vdW-DF2": {"on_each_member's_sign": {"agree": 2, "disagree": 0}, "on_each_pair's_order": {"agree": 0, "disagree": 0, "too_close_to_tell": 1}, "mean_difference": 0.065, "mean_absolute_difference_as_percent_of_the_mean_size": 4.2, "mean_absolute_difference_in_changes_between_members_as_percent_of_their_mean_size": null}, "optB88-vdW against rev-vdW-DF2": {"on_each_member's_sign": {"agree": 2, "disagree": 0}, "on_each_pair's_order": {"agree": 0, "disagree": 0, "too_close_to_tell": 1}, "mean_difference": 0.06, "mean_absolute_difference_as_percent_of_the_mean_size": 3.9, "mean_absolute_difference_in_changes_between_members_as_percent_of_their_mean_size": null}, "RPBE against rev-vdW-DF2": {"on_each_member's_sign": {"agree": 2, "disagree": 0}, "on_each_pair's_order": {"agree": 0, "disagree": 0, "too_close_to_tell": 1}, "mean_difference": 0.06, "mean_absolute_difference_as_percent_of_the_mean_size": 3.9, "mean_absolute_difference_in_changes_between_members_as_percent_of_their_mean_size": null}}}]}